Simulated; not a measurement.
{"formula": "InSiS3", "space_group": "P-31m", "property": "surface energy and band edges", "of": {"face": "(0 0 0 1)", "termination": "3 S, with Si at 0.55 Å beneath it as cut"}, "method": {"name": "r²SCAN+rVV10 on a slab, with HSE06 for the band edges that are marked so", "program": "dft", "known_error": "In our tests on ten faces, ionisation energies were on average 0.4 eV off in HSE06 and 0.8 in r²SCAN, and up to 1.1 and 1.7 too low (MgO), and seven faces' affinities 0.3 and 0.4 eV off on average, and up to 0.9 and 1.2; the surface energy is untested."}, "notes": ["Layers, chains or molecules can stay where the learned potential left them, with forces under the limit, so the outer atoms' moves are unsure.", "The cut breaks no bond between nearest neighbours.", "The slab is bare and stoichiometric. A learned potential (PET-OMat) chose its cut and starting positions, from which r²SCAN+rVV10 relaxed it, with its middle held. A reconstruction may have been missed.", "The remaining notes are on the crystal's structure and ground state.", "The gap in r²SCAN+rVV10 is typically 20 to 30% too narrow, by our tests."], "values": {"surface_energy_J_per_m2": 0.14, "cleavage_energy_meV_per_A2": 16.9, "ionisation_energy_eV": 6.38, "electron_affinity_eV": 4.76, "ionisation_energy_hse06_eV": 6.7, "electron_affinity_hse06_eV": 4.59, "gap_at_face_eV": 1.62, "tensile_surface_stress_averaged_over_directions_N_per_m": 0.0, "outer_atoms_move_out_from_slab_middle_A": {"S": 0.0}}, "structure": {"cell": {"a": 6.209, "c": 6.546}, "sites": [["In", "2c", "1/3", "2/3", 0], ["Si", "2e", 0, 0, 0.1721], ["S", "6k", 0.3324, 0, 0.2568]], "relaxed_in": "r²SCAN+rVV10", "starting_structure": "a calculated one from the Alexandria database", "slab": {"atoms": 30, "thickness_A": 19.6, "surface_cell": {"a": 6.21, "b": 6.21, "gamma": 120.0}}}, "ground_state": {"method": "r²SCAN+rVV10", "program": "dft", "energy_above_hull_meV_per_atom": 0, "magnetic_order": "none"}, "run_times": {"this_property": ["The learned potential PET-OMat, first guess at the structure, which DFT may not use (10 atoms): 17 s on 4 vCPUs (Intel Xeon).", "The learned potential PET-OMat, screening and relaxations of candidate slabs, 3 runs (at most 128 atoms): from 2.5 min to 4.2 min (both of those: 1 face) on 16 vCPUs, summing to 10 min.", "r²SCAN+rVV10 relaxation in a fixed cell (20 atoms, 9 k-points, cell with vacuum, 2 steps): 13 s on 4 vCPUs (Intel Xeon 6975P-C).", "r²SCAN+rVV10 single point, 2 runs: 6 s (10 atoms, 4×4×4 k-mesh) and 12 s (20 atoms, 16 k-points, cell with vacuum) on 4 vCPUs (Intel Xeon 6975P-C).", "r²SCAN+rVV10 relaxation in a fixed cell, 7 runs (cell with vacuum): from 11 s (30 atoms, 9 k-points, 2 steps) to 3.6 min (140 atoms, 9 k-points, 8 steps) on 16 vCPUs (AMD EPYC), summing to 9.2 min.", "r²SCAN+rVV10 single point, 4 runs: from 7 s (20 atoms, 4 k-points, cell with vacuum) to 21 s (30 atoms, 16 k-points, cell with vacuum) on 4 vCPUs (AMD EPYC), summing to 55 s.", "r²SCAN+rVV10 single point, 10 runs: from 11 s (10 atoms, 252 k-points) to 1.8 min (140 atoms, 9 k-points, cell with vacuum) on 16 vCPUs (AMD EPYC), summing to 7.9 min.", "r²SCAN+rVV10 single point with band energies, 4 runs (cell with vacuum): from 12 s (30 atoms, 16 k-points, bands at 7 k-points) to 3.8 min (140 atoms, 4 k-points, bands at 14 k-points) on 16 vCPUs (AMD EPYC), summing to 9.8 min.", "r²SCAN+rVV10 single point with band energies (10 atoms, 4×4×4 k-mesh, bands at 1 k-point): 8 s on 4 vCPUs (AMD EPYC).", "HSE06 single point with band energies (10 atoms, 4×4×4 k-mesh, bands at 3 k-points): 14 s on 16 vCPUs (AMD EPYC 9R45).", "HSE06 single point, 4 runs (cell with vacuum): from 9 s (20 atoms, 4 k-points) to 3.5 min (90 atoms, 2 k-points) on 16 vCPUs (AMD EPYC), summing to 7.6 min.", "Together these used 12 vCPU-hours.", "These runs were for 4 cuts of its faces together."]}}